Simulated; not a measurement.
{"material": "PdCoO₂ on AlGaN₂(0001)", "family": "contacts to nitride semiconductors", "design": {"semiconductor": "AlGaN2", "face": "(0001)", "contact": "PdCoO2"}, "name": "PdCoO₂ on AlGaN₂(0001)", "semiconductor": "AlGaN2", "semiconductor_face": "(0001)", "contact": "PdCoO2", "contact_structure": "delafossite", "contact_space_group": "R-3m", "spin": "none, so any magnetic order is left out", "terminating_element": null, "segregated_element": null, "method": "Periodic cells of alternating semiconductor and contact, each with two interfaces and its own orientation of the contact, which takes the strain. The learned potential PET-MAD chose each cell's endings and arrangement. Our DFT code then relaxed all but the semiconductor's middle in r²SCAN (PAW, 480 eV). A barrier joins r²SCAN's Fermi level to the bulk's HSE06 band edges through the electrostatic potential in that middle, with spin–orbit coupling in the valence edge. It is the named face's, and the interface energy is the mean of that face's and the opposite one's. The interface energy is against the bulk semiconductor and the strained contact, whose strain energy is the learned potential's, at the chemical potentials given, which are in the middle of any range that is left free, and against the pure element for any added atoms. That with no reservoir has each cell at the potentials that favour it least, of those that the two crystals allow with the difference between the two mixed elements held as given. A relaxation has settled once its forces are under 0.12 eV/Å and the next step promises under 0.03 eV, or once they are under 0.35 eV/Å and two steps have gained under 0.03 eV.", "check_against_measurements": {"summary": "This method failed its comparison with measurements on such contacts. Against published electron barriers of 13 contacts on GaN and AlN, it was 1.16 eV off (root mean square), though studies of n-type and p-type layers differ by more than that among themselves. Within one study, the difference between two contacts was 1.00 eV off, which is worse than the 0.42 eV of predicting none. AlGaN₂, BN, most compounds and interface energies are unchecked. That comparison came before the search was made to favour stoichiometric faces, and a rerun of most of its cases was still worse than predicting none. The calculated gaps of GaN and AlN are 3.15 and 5.61 eV, against a measured 3.43 (Liu et al., MRS Proceedings) and 6.02 (Physical Review B 82, 075208, 2010). So these values are this method's, and aren't known to be a real contact's.", "properties": {}}, "notes": ["across this face the ordered alloy is a stack of pure planes, and each face is tried with only three of its four endings, so which parent compound's layer the contact meets, and a surplus of up to a plane, needn't be a preference", "on this polar face the barrier is rough, as the potential's slope in the semiconductor's middle is followed in a straight line to the face", "every interface is clean and at 0 K; the search lets the outer 3 to 4 Å of each crystal mix, which for a reactive metal can take up most or all of the contact, as that may be only 11 Å thick", "the search is short and can miss the lowest arrangement, and the barriers have no image lowering or band bending", "the k-mesh is shifted to leave out the zone's centre, so states at a band's very edge aren't sampled; a negative barrier means that the Fermi level lies in the band, and its size is rough", "VASP supplied the band edges' small steps from the k-mesh to the true extrema, and the spin–orbit shift", "the two mixed elements' chemical potentials differ as the energies of formation of AlN and GaN do, or as nearly as the contact allows", "in choosing the cells, any more or less N than a stoichiometric face has was priced at whichever end of the semiconductor's range of chemical potentials favours it least", "AlGaN₂ is an ordered crystal, which stands for the alloy with equal parts", "the search could add or remove outer atoms, so the element that meets the contact needn't be the one that usually ends this face"], "caution": "Some of these results are doubtful; see the notes after them.", "electron_barrier_eV": 1.62, "hole_barrier_eV": 2.56, "hse06_band_gap_eV": 4.18, "interface_energy_J_per_m2": -2.57, "interface_energy_with_no_reservoir_J_per_m2": -0.07, "values_are": "means over the cells", "cells_without_a_result": 0, "barrier_standard_error_eV": 0.16, "barrier_standard_error_is": "from the 0.27 eV by which such a contact's cells usually scatter", "chemical_potentials_against_the_elements_eV": {"Al": -2.6, "Ga": -0.65, "N": -0.65, "Pd": -1.44, "Co": -1.44, "O": -0.72}, "cells": [{"contact_face": "(0001)", "contact_strains_percent": [-1.8, -1.8], "area_angstrom2": 60.0, "formula": "Al35Co18Ga35N63O45Pd18", "electron_barrier_eV": 1.56, "hole_barrier_eV": 2.63, "interface_energy_J_per_m2": -2.53, "rough_electron_barrier_at_the_opposite_face_eV": 1.43, "k_mesh": [4, 4, 1], "largest_force_eV_per_angstrom": 0.057, "relaxation_settled": true, "thickest_mixed_layer_angstrom": 0.0, "contact_atoms": 81, "contact_atoms_over_3.6_angstrom_from_the_semiconductors": 45, "structure_from_the_learned_potential": {"lattice_angstrom": [[-1.573, 8.172, 0.0], [-6.291, -5.448, 0.0], [2.609, 4.535, 37.32]], "species": ["Pd", "Pd", "Pd", "Pd", "Pd", "Pd", "Pd", "Pd", "Pd", "O", "O", "O", "O", "O", "O", "O", "O", "O", "Al", "Al", "Al", "Al", "Al", "Al", "Al", "N", "N", "N", "N", "N", "N", "N", "Ga", "Ga", "Ga", "Ga", "Ga", "Ga", "Ga", "N", "N", "N", "N", "N", "N", "N", "Al", "Al", "Al", "Al", "Al", "Al", "Al", "N", "N", "N", "N", "N", "N", "N", "Ga", "Ga", "Ga", "Ga", "Ga", "Ga", "Ga", "N", "N", "N", "N", "N", "N", "N", "Al", "Al", "Al", "Al", "Al", "Al", "Al", "N", "N", "N", "N", "N", "N", "N", "Ga", "Ga", "Ga", "Ga", "Ga", "Ga", "Ga", "N", "N", "N", "N", "N", "N", "N", "Al", "Al", "Al", "Al", "Al", "Al", "Al", "N", "N", "N", "N", "N", "N", "N", "Ga", "Ga", "Ga", "Ga", "Ga", "Ga", "Ga", "N", "N", "N", "N", "N", "N", "N", "Al", "Al", "Al", "Al", "Al", "Al", "Al", "N", "N", "N", "N", "N", "N", "N", "Ga", "Ga", "Ga", "Ga", "Ga", "Ga", "Ga", "O", "O", "O", "O", "O", "O", "O", "O", "O", "Co", "Co", "Co", "Co", "Co", "Co", "Co", "Co", "Co", "O", "O", "O", "O", "O", "O", "O", "O", "O", "Pd", "Pd", "Pd", "Pd", "Pd", "Pd", "Pd", "Pd", "Pd", "O", "O", "O", "O", "O", "O", "O", "O", "O", "Co", "Co", "Co", "Co", "Co", "Co", "Co", "Co", "Co", "O", "O", "O", "O", "O", "O", "O", "O", "O"], "cartesian_positions_angstrom": [[-1.506, 6.854, -15.043], [-5.179, 0.714, -15.042], [-5.888, 3.328, -15.041], [-0.464, 1.61, -15.023], [-3.086, 2.322, -15.019], [-1.158, 4.238, -15.022], [-2.415, -0.39, -15.003], [-4.741, -1.899, -15.003], [-3.843, 5.014, -15.0], [-1.335, 6.584, -12.913], [-5.034, 0.995, -12.913], [-6.209, 3.31, -12.913], [-4.786, -1.36, -12.897], [-4.294, 4.704, -12.895], [-1.926, -0.625, -12.895], [-6.541, -3.595, -12.872], [-2.986, 2.011, -12.869], [-1.48, 4.302, -12.872], [-4.62, -3.08, -12.453], [-2.886, 5.707, -12.452], [-3.5, 0.09, -12.451], [-6.328, -0.113, -12.448], [-4.602, 2.745, -12.447], [-0.078, 0.087, -12.448], [-1.572, 2.722, -12.183], [-4.696, -2.803, -10.572], [-3.226, 0.019, -10.57], [-3.089, 5.507, -10.57], [-6.296, -0.036, -10.566], [-4.686, 2.737, -10.565], [-0.029, 0.022, -10.566], [-1.574, 2.724, -10.382], [-6.291, 1.816, -9.912], [-4.738, -0.965, -9.877], [-4.66, 4.552, -9.878], [-1.612, -0.863, -9.877], [-1.572, 4.579, -9.803], [-6.258, -3.653, -9.803], [-3.181, 1.797, -9.803], [-6.29, 1.815, -7.94], [-4.701, 4.544, -7.918], [-4.722, -0.926, -7.918], [-1.585, -0.897, -7.918], [-1.573, 4.55, -7.873], [-6.28, -3.638, -7.873], [-3.155, 1.809, -7.873], [-6.282, 0.004, -7.32], [-1.573, 8.162, -7.32], [-4.726, 2.728, -7.32], [-1.572, 2.723, -7.31], [-3.156, -0.008, -7.31], [-3.146, 5.46, -7.31], [-4.706, -2.73, -7.31], [-4.715, -2.725, -5.425], [-6.286, 0.004, -5.432], [-3.15, -0.003, -5.425], [-4.725, 2.727, -5.432], [-0.001, -0.006, -5.432], [-1.574, 2.724, -5.423], [-3.148, 5.452, -5.425], [-6.291, -3.635, -4.76], [-1.571, 4.543, -4.76], [-4.72, -0.909, -4.754], [-6.291, 1.816, -4.756], [-1.574, -0.906, -4.754], [-3.149, 1.817, -4.76], [-4.717, 4.54, -4.754], [-6.291, -3.632, -2.798], [-1.573, 4.54, -2.798], [-4.718, -0.908, -2.798], [-6.291, 1.816, -2.798], [-1.573, -0.908, -2.798], [-3.145, 1.816, -2.798], [-4.718, 4.54, -2.798], [-4.718, -2.724, -2.226], [-6.291, 0.0, -2.226], [-3.145, 0.0, -2.226], [-4.718, 2.724, -2.226], [0.0, 0.0, -2.226], [-1.573, 2.724, -2.226], [-3.145, 5.448, -2.226], [-4.718, -2.724, -0.334], [-6.291, 0.0, -0.334], [-3.145, 0.0, -0.334], [-4.718, 2.724, -0.334], [0.0, 0.0, -0.334], [-1.573, 2.724, -0.334], [-3.145, 5.448, -0.334], [-6.291, -3.632, 0.334], [-1.573, 4.54, 0.334], [-4.718, -0.908, 0.334], [-6.291, 1.816, 0.334], [-1.573, -0.908, 0.334], [-3.145, 1.816, 0.334], [-4.718, 4.54, 0.334], [-6.291, -3.632, 2.3], [-1.573, 4.54, 2.3], [-4.718, -0.908, 2.3], [-6.291, 1.816, 2.3], [-1.573, -0.908, 2.3], [-3.145, 1.816, 2.3], [-4.718, 4.54, 2.3], [-4.718, -2.724, 2.872], [-6.291, 0.0, 2.872], [-3.145, 0.0, 2.872], [-4.718, 2.724, 2.872], [0.0, 0.0, 2.872], [-1.573, 2.724, 2.872], [-3.145, 5.448, 2.872], [-4.722, -2.726, 4.771], [-6.292, 0.005, 4.771], [-3.143, -0.001, 4.771], [-4.719, 2.725, 4.769], [-0.001, 0.001, 4.77], [-1.574, 2.725, 4.769], [-3.147, 5.448, 4.769], [-6.296, -3.633, 5.43], [-1.574, 4.542, 5.425], [-4.719, -0.907, 5.421], [-6.292, 1.822, 5.43], [-1.569, -0.91, 5.43], [-3.146, 1.817, 5.425], [-4.72, 4.541, 5.425], [-4.718, -0.907, 7.388], [-4.723, 4.54, 7.393], [-3.142, 1.814, 7.393], [-1.572, 4.545, 7.393], [-6.302, -3.636, 7.403], [-6.289, 1.829, 7.403], [-1.564, -0.915, 7.403], [-3.138, -0.005, 7.945], [-6.29, 0.011, 7.945], [-4.727, -2.727, 7.945], [-3.151, 5.438, 7.962], [-1.58, 2.735, 7.962], [-4.706, 2.727, 7.962], [-0.0, 0.001, 7.979], [-3.132, -0.02, 9.842], [-6.28, 0.025, 9.842], [-4.746, -2.724, 9.842], [-3.167, 5.412, 9.865], [-1.596, 2.762, 9.865], [-4.676, 2.727, 9.865], [-6.292, -5.446, 9.911], [-4.719, -0.906, 10.43], [-6.228, 1.828, 10.528], [-1.596, -0.966, 10.529], [-6.332, -3.58, 10.53], [-1.569, 4.59, 10.535], [-3.108, 1.79, 10.536], [-4.763, 4.524, 10.537], [-1.123, 5.362, 12.335], [-5.659, 4.524, 12.336], [-2.667, 1.016, 12.336], [-4.723, -0.906, 12.344], [-2.065, -1.71, 12.346], [-5.355, 1.798, 12.346], [-6.748, -2.805, 12.348], [-3.15, 3.633, 12.36], [-0.006, 0.003, 12.48], [-4.227, 0.614, 13.36], [-3.654, -2.096, 13.36], [-6.287, -1.237, 13.36], [-2.644, 5.149, 13.38], [-4.715, 3.313, 13.381], [-2.09, 2.438, 13.382], [-5.731, -3.955, 13.42], [-6.859, 1.491, 13.418], [-1.579, -0.255, 13.419], [-5.786, 0.266, 14.34], [-3.177, -0.572, 14.339], [-5.205, -2.413, 14.341], [-1.57, 3.945, 14.346], [-3.67, 2.111, 14.345], [-4.208, 4.846, 14.344], [-6.278, 2.985, 14.375], [-2.146, 6.668, 14.374], [-1.025, 1.248, 14.376], [-3.673, 2.115, 16.35], [-5.777, 0.286, 16.348], [-3.162, -0.594, 16.346], [-1.576, 3.937, 16.352], [-5.233, -2.42, 16.35], [-4.204, 4.84, 16.348], [-1.042, 1.223, 16.369], [-6.292, 3.008, 16.368], [-2.119, 6.661, 16.365], [-3.678, 2.118, 18.351], [-5.776, 0.301, 18.35], [-3.154, -0.604, 18.346], [-1.579, 3.932, 18.354], [-5.253, -2.426, 18.353], [-4.204, 4.838, 18.347], [-1.056, 1.21, 18.363], [-6.301, 3.024, 18.36], [-2.102, 6.658, 18.356], [-3.153, 3.628, 19.331], [-5.252, 1.814, 19.332], [-2.632, 0.908, 19.333], [-1.055, 5.446, 19.333], [-4.73, -0.91, 19.329], [-2.107, -1.818, 19.322], [-0.533, 2.722, 19.341], [-4.204, -3.636, 19.333], [-0.008, 0.0, 19.339], [-2.629, 5.146, 20.294], [-4.725, 3.327, 20.304], [-2.107, 2.423, 20.314], [-6.822, 1.511, 20.307], [-4.204, 0.602, 20.302], [-1.585, -0.305, 20.297], [-6.295, -1.212, 20.313], [-3.677, -2.121, 20.294], [-5.776, -3.937, 20.318]]}, "structure_relaxed_in_r2scan": {"lattice_angstrom": [[-1.573, 8.172, 0.0], [-6.291, -5.448, 0.0], [2.614, 4.546, 37.346]], "species": ["Pd", "Pd", "Pd", "Pd", "Pd", "Pd", "Pd", "Pd", "Pd", "O", "O", "O", "O", "O", "O", "O", "O", "O", "Al", "Al", "Al", "Al", "Al", "Al", "Al", "N", "N", "N", "N", "N", "N", "N", "Ga", "Ga", "Ga", "Ga", "Ga", "Ga", "Ga", "N", "N", "N", "N", "N", "N", "N", "Al", "Al", "Al", "Al", "Al", "Al", "Al", "N", "N", "N", "N", "N", "N", "N", "Ga", "Ga", "Ga", "Ga", "Ga", "Ga", "Ga", "N", "N", "N", "N", "N", "N", "N", "Al", "Al", "Al", "Al", "Al", "Al", "Al", "N", "N", "N", "N", "N", "N", "N", "Ga", "Ga", "Ga", "Ga", "Ga", "Ga", "Ga", "N", "N", "N", "N", "N", "N", "N", "Al", "Al", "Al", "Al", "Al", "Al", "Al", "N", "N", "N", "N", "N", "N", "N", "Ga", "Ga", "Ga", "Ga", "Ga", "Ga", "Ga", "N", "N", "N", "N", "N", "N", "N", "Al", "Al", "Al", "Al", "Al", "Al", "Al", "N", "N", "N", "N", "N", "N", "N", "Ga", "Ga", "Ga", "Ga", "Ga", "Ga", "Ga", "O", "O", "O", "O", "O", "O", "O", "O", "O", "Co", "Co", "Co", "Co", "Co", "Co", "Co", "Co", "Co", "O", "O", "O", "O", "O", "O", "O", "O", "O", "Pd", "Pd", "Pd", "Pd", "Pd", "Pd", "Pd", "Pd", "Pd", "O", "O", "O", "O", "O", "O", "O", "O", "O", "Co", "Co", "Co", "Co", "Co", "Co", "Co", "Co", "Co", "O", "O", "O", "O", "O", "O", "O", "O", "O"], "cartesian_positions_angstrom": [[-1.495, 6.851, -15.018], [-5.173, 0.72, -15.017], [-5.898, 3.334, -15.016], [-0.466, 1.615, -15.0], [-3.079, 2.314, -14.994], [-1.174, 4.242, -14.996], [-2.401, -0.399, -14.976], [-4.75, -1.892, -14.972], [-3.856, 5.015, -14.97], [-1.324, 6.583, -12.882], [-5.039, 1.007, -12.887], [-6.217, 3.304, -12.886], [-4.788, -1.351, -12.851], [-4.3, 4.699, -12.848], [-1.921, -0.628, -12.854], [-6.534, -3.59, -12.832], [-2.985, 2.005, -12.836], [-1.488, 4.306, -12.834], [-4.626, -3.083, -12.46], [-2.881, 5.706, -12.461], [-3.502, 0.097, -12.461], [-6.322, -0.117, -12.454], [-4.601, 2.754, -12.455], [-0.085, 0.085, -12.456], [-1.572, 2.723, -12.178], [-4.695, -2.806, -10.549], [-3.226, 0.02, -10.551], [-3.086, 5.507, -10.55], [-6.293, -0.037, -10.547], [-4.686, 2.738, -10.548], [-0.029, 0.02, -10.548], [-1.573, 2.724, -10.362], [-6.291, 1.815, -9.923], [-4.736, -0.968, -9.882], [-4.657, 4.552, -9.883], [-1.614, -0.863, -9.883], [-1.569, 4.581, -9.805], [-6.256, -3.656, -9.805], [-3.182, 1.797, -9.805], [-6.291, 1.816, -7.933], [-4.701, 4.544, -7.908], [-4.723, -0.925, -7.908], [-1.584, -0.896, -7.908], [-1.573, 4.552, -7.863], [-6.28, -3.638, -7.863], [-3.155, 1.81, -7.863], [-6.282, 0.005, -7.323], [-1.572, 8.162, -7.324], [-4.727, 2.728, -7.323], [-1.573, 2.724, -7.313], [-3.156, -0.008, -7.313], [-3.147, 5.461, -7.314], [-4.706, -2.73, -7.314], [-4.714, -2.725, -5.421], [-6.285, 0.003, -5.427], [-3.148, -0.003, -5.421], [-4.723, 2.727, -5.427], [0.0, -0.006, -5.427], [-1.573, 2.724, -5.419], [-3.146, 5.452, -5.421], [-6.29, -3.635, -4.763], [-1.57, 4.542, -4.763], [-4.719, -0.91, -4.757], [-6.291, 1.816, -4.758], [-1.574, -0.907, -4.757], [-3.149, 1.817, -4.763], [-4.716, 4.54, -4.757], [-6.291, -3.632, -2.798], [-1.573, 4.54, -2.798], [-4.718, -0.908, -2.798], [-6.291, 1.816, -2.798], [-1.573, -0.908, -2.798], [-3.145, 1.816, -2.798], [-4.718, 4.54, -2.798], [-4.718, -2.724, -2.226], [-6.291, 0.0, -2.226], [-3.145, 0.0, -2.226], [-4.718, 2.724, -2.226], [0.0, 0.0, -2.226], [-1.573, 2.724, -2.226], [-3.145, 5.448, -2.226], [-4.718, -2.724, -0.334], [-6.291, 0.0, -0.334], [-3.145, 0.0, -0.334], [-4.718, 2.724, -0.334], [0.0, 0.0, -0.334], [-1.573, 2.724, -0.334], [-3.145, 5.448, -0.334], [-6.291, -3.632, 0.334], [-1.573, 4.54, 0.334], [-4.718, -0.908, 0.334], [-6.291, 1.816, 0.334], [-1.573, -0.908, 0.334], [-3.145, 1.816, 0.334], [-4.718, 4.54, 0.334], [-6.291, -3.632, 2.3], [-1.573, 4.54, 2.3], [-4.718, -0.908, 2.3], [-6.291, 1.816, 2.3], [-1.573, -0.908, 2.3], [-3.145, 1.816, 2.3], [-4.718, 4.54, 2.3], [-4.718, -2.724, 2.872], [-6.291, 0.0, 2.872], [-3.145, 0.0, 2.872], [-4.718, 2.724, 2.872], [0.0, 0.0, 2.872], [-1.573, 2.724, 2.872], [-3.145, 5.448, 2.872], [-4.722, -2.726, 4.765], [-6.291, 0.004, 4.765], [-3.142, -0.002, 4.765], [-4.718, 2.724, 4.763], [-0.0, 0.0, 4.764], [-1.573, 2.725, 4.763], [-3.146, 5.448, 4.763], [-6.296, -3.634, 5.429], [-1.573, 4.541, 5.424], [-4.718, -0.908, 5.422], [-6.291, 1.821, 5.429], [-1.569, -0.91, 5.429], [-3.145, 1.816, 5.424], [-4.719, 4.54, 5.424], [-4.719, -0.908, 7.38], [-4.723, 4.54, 7.383], [-3.144, 1.813, 7.383], [-1.572, 4.544, 7.383], [-6.303, -3.635, 7.392], [-6.289, 1.828, 7.392], [-1.565, -0.916, 7.392], [-3.138, -0.005, 7.948], [-6.291, 0.01, 7.948], [-4.728, -2.728, 7.949], [-3.15, 5.437, 7.964], [-1.581, 2.733, 7.964], [-4.707, 2.727, 7.964], [-0.001, 0.001, 7.98], [-3.131, -0.021, 9.836], [-6.282, 0.025, 9.836], [-4.745, -2.727, 9.836], [-3.166, 5.413, 9.856], [-1.595, 2.759, 9.856], [-4.679, 2.726, 9.856], [-6.292, -5.448, 9.897], [-4.72, -0.907, 10.435], [-6.234, 1.827, 10.537], [-1.594, -0.963, 10.538], [-6.33, -3.586, 10.538], [-1.573, 4.582, 10.545], [-3.111, 1.795, 10.546], [-4.756, 4.521, 10.546], [-1.124, 5.364, 12.326], [-5.663, 4.52, 12.325], [-2.662, 1.012, 12.326], [-4.723, -0.908, 12.34], [-2.061, -1.716, 12.338], [-5.353, 1.802, 12.338], [-6.753, -2.808, 12.339], [-3.15, 3.632, 12.34], [-0.005, 0.001, 12.474], [-4.225, 0.614, 13.364], [-3.653, -2.101, 13.364], [-6.29, -1.238, 13.365], [-2.64, 5.145, 13.387], [-4.716, 3.317, 13.387], [-2.095, 2.433, 13.388], [-5.738, -3.956, 13.427], [-6.855, 1.494, 13.426], [-1.577, -0.263, 13.426], [-5.783, 0.264, 14.345], [-3.178, -0.576, 14.344], [-5.207, -2.413, 14.345], [-1.571, 3.936, 14.354], [-3.676, 2.112, 14.353], [-4.203, 4.848, 14.352], [-6.278, 2.993, 14.382], [-2.139, 6.661, 14.382], [-1.033, 1.242, 14.383], [-3.673, 2.118, 16.372], [-5.778, 0.288, 16.368], [-3.163, -0.591, 16.366], [-1.575, 3.937, 16.373], [-5.232, -2.42, 16.369], [-4.202, 4.843, 16.37], [-1.042, 1.224, 16.389], [-6.291, 3.011, 16.388], [-2.119, 6.663, 16.386], [-3.677, 2.122, 18.379], [-5.773, 0.302, 18.377], [-3.152, -0.603, 18.372], [-1.577, 3.935, 18.381], [-5.252, -2.426, 18.377], [-4.201, 4.84, 18.375], [-1.054, 1.211, 18.388], [-6.302, 3.024, 18.388], [-2.098, 6.659, 18.385], [-3.15, 3.631, 19.363], [-5.249, 1.815, 19.362], [-2.631, 0.91, 19.361], [-1.051, 5.447, 19.365], [-4.727, -0.911, 19.357], [-2.104, -1.816, 19.353], [-0.532, 2.724, 19.369], [-4.202, -3.635, 19.362], [-0.007, 0.002, 19.371], [-2.626, 5.148, 20.339], [-4.724, 3.328, 20.347], [-2.106, 2.423, 20.356], [-6.819, 1.512, 20.351], [-4.203, 0.6, 20.341], [-1.587, -0.302, 20.339], [-6.291, -1.215, 20.354], [-3.674, -2.122, 20.332], [-5.777, -3.934, 20.358]]}}, {"contact_face": "(0001)", "contact_strains_percent": [-1.8, -1.8], "area_angstrom2": 60.0, "formula": "Al35Co18Ga35N63O45Pd18", "electron_barrier_eV": 1.55, "hole_barrier_eV": 2.64, "interface_energy_J_per_m2": -2.52, "rough_electron_barrier_at_the_opposite_face_eV": 1.36, "k_mesh": [4, 4, 1], "largest_force_eV_per_angstrom": 0.058, "relaxation_settled": true, "thickest_mixed_layer_angstrom": 0.0, "contact_atoms": 81, "contact_atoms_over_3.6_angstrom_from_the_semiconductors": 45, "structure_from_the_learned_potential": {"lattice_angstrom": [[-1.573, 8.172, 0.0], [-6.291, -5.448, 0.0], [-2.104, 0.0, 37.316]], "species": ["Pd", "Pd", "Pd", "Pd", "Pd", "Pd", "Pd", "Pd", "Pd", "O", "O", "O", "O", "O", "O", "O", "O", "O", "Al", "Al", "Al", "Al", "Al", "Al", "Al", "N", "N", "N", "N", "N", "N", "N", "Ga", "Ga", "Ga", "Ga", "Ga", "Ga", "Ga", "N", "N", "N", "N", "N", "N", "N", "Al", "Al", "Al", "Al", "Al", "Al", "Al", "N", "N", "N", "N", "N", "N", "N", "Ga", "Ga", "Ga", "Ga", "Ga", "Ga", "Ga", "N", "N", "N", "N", "N", "N", "N", "Al", "Al", "Al", "Al", "Al", "Al", "Al", "N", "N", "N", "N", "N", "N", "N", "Ga", "Ga", "Ga", "Ga", "Ga", "Ga", "Ga", "N", "N", "N", "N", "N", "N", "N", "Al", "Al", "Al", "Al", "Al", "Al", "Al", "N", "N", "N", "N", "N", "N", "N", "Ga", "Ga", "Ga", "Ga", "Ga", "Ga", "Ga", "N", "N", "N", "N", "N", "N", "N", "Al", "Al", "Al", "Al", "Al", "Al", "Al", "N", "N", "N", "N", "N", "N", "N", "Ga", "Ga", "Ga", "Ga", "Ga", "Ga", "Ga", "O", "O", "O", "O", "O", "O", "O", "O", "O", "Co", "Co", "Co", "Co", "Co", "Co", "Co", "Co", "Co", "O", "O", "O", "O", "O", "O", "O", "O", "O", "Pd", "Pd", "Pd", "Pd", "Pd", "Pd", "Pd", "Pd", "Pd", "O", "O", "O", "O", "O", "O", "O", "O", "O", "Co", "Co", "Co", "Co", "Co", "Co", "Co", "Co", "Co", "O", "O", "O", "O", "O", "O", "O", "O", "O"], "cartesian_positions_angstrom": [[-5.115, 4.845, -15.038], [-4.254, -0.716, -15.04], [-1.637, -1.408, -15.038], [-1.985, 1.208, -15.02], [-6.343, -2.324, -15.023], [-2.676, 3.838, -15.021], [-7.159, 3.16, -15.001], [-7.017, 0.39, -15.004], [-4.691, 1.897, -15.001], [-4.796, 4.86, -12.905], [-4.399, -1.002, -12.908], [-1.811, -1.14, -12.907], [-1.218, 6.073, -12.903], [-4.651, 1.353, -12.9], [-6.712, 3.468, -12.9], [-1.673, 1.138, -12.876], [-2.893, 3.602, -12.878], [-6.441, -2.02, -12.879], [-1.826, 7.909, -12.464], [-4.818, 3.072, -12.463], [-5.937, -0.092, -12.464], [-4.83, -2.753, -12.433], [-3.066, 5.362, -12.432], [-3.112, 0.108, -12.433], [-1.572, 2.722, -12.205], [-6.216, -0.02, -10.583], [-1.628, 8.115, -10.583], [-4.739, 2.799, -10.582], [-3.115, 5.433, -10.547], [-4.747, -2.744, -10.547], [-3.149, 0.033, -10.547], [-1.573, 2.724, -10.406], [-6.291, 1.816, -9.917], [-4.694, -0.927, -9.843], [-4.715, 4.57, -9.843], [-1.601, -0.921, -9.842], [-6.282, -3.692, -9.834], [-1.526, 4.578, -9.834], [-3.202, 1.837, -9.834], [-6.29, 1.815, -7.943], [-4.711, -0.916, -7.898], [-1.581, -0.912, -7.898], [-4.715, 4.548, -7.898], [-1.559, 4.552, -7.894], [-6.285, -3.651, -7.894], [-3.163, 1.819, -7.894], [-1.572, 2.723, -7.329], [-6.28, 0.008, -7.318], [-4.73, 2.728, -7.318], [-1.57, 8.158, -7.318], [-3.148, 0.002, -7.307], [-4.718, -2.728, -7.307], [-3.142, 5.448, -7.307], [-4.721, -2.724, -5.424], [-6.288, 0.004, -5.431], [-3.145, 0.001, -5.424], [-4.724, 2.726, -5.431], [0.0, -0.006, -5.431], [-1.574, 2.724, -5.437], [-3.146, 5.447, -5.424], [-6.294, -3.634, -4.76], [-1.57, 4.539, -4.76], [-4.718, -0.907, -4.755], [-6.292, 1.816, -4.754], [-1.573, -0.909, -4.755], [-3.147, 1.82, -4.76], [-4.72, 4.54, -4.755], [-6.291, -3.632, -2.798], [-1.573, 4.54, -2.798], [-4.718, -0.908, -2.798], [-6.291, 1.816, -2.798], [-1.573, -0.908, -2.798], [-3.145, 1.816, -2.798], [-4.718, 4.54, -2.798], [-4.718, -2.724, -2.226], [-6.291, 0.0, -2.226], [-3.145, 0.0, -2.226], [-4.718, 2.724, -2.226], [0.0, 0.0, -2.226], [-1.573, 2.724, -2.226], [-3.145, 5.448, -2.226], [-4.718, -2.724, -0.334], [-6.291, 0.0, -0.334], [-3.145, 0.0, -0.334], [-4.718, 2.724, -0.334], [0.0, 0.0, -0.334], [-1.573, 2.724, -0.334], [-3.145, 5.448, -0.334], [-6.291, -3.632, 0.334], [-1.573, 4.54, 0.334], [-4.718, -0.908, 0.334], [-6.291, 1.816, 0.334], [-1.573, -0.908, 0.334], [-3.145, 1.816, 0.334], [-4.718, 4.54, 0.334], [-6.291, -3.632, 2.3], [-1.573, 4.54, 2.3], [-4.718, -0.908, 2.3], [-6.291, 1.816, 2.3], [-1.573, -0.908, 2.3], [-3.145, 1.816, 2.3], [-4.718, 4.54, 2.3], [-4.718, -2.724, 2.872], [-6.291, 0.0, 2.872], [-3.145, 0.0, 2.872], [-4.718, 2.724, 2.872], [0.0, 0.0, 2.872], [-1.573, 2.724, 2.872], [-3.145, 5.448, 2.872], [-4.72, -2.724, 4.769], [-6.289, -0.0, 4.771], [-3.147, 0.001, 4.77], [-4.719, 2.726, 4.769], [-0.0, 0.0, 4.769], [-1.577, 2.722, 4.771], [-3.147, 5.452, 4.771], [-6.292, -3.632, 5.425], [-1.574, 4.541, 5.42], [-4.715, -0.91, 5.43], [-6.291, 1.817, 5.425], [-1.573, -0.902, 5.43], [-3.151, 1.815, 5.43], [-4.72, 4.542, 5.425], [-1.573, 4.541, 7.387], [-4.718, 4.545, 7.393], [-6.287, 1.815, 7.393], [-6.295, -3.633, 7.393], [-4.709, -0.915, 7.402], [-1.57, -0.895, 7.403], [-3.157, 1.813, 7.402], [-1.581, 2.721, 7.943], [-3.145, 5.458, 7.943], [-6.284, -0.004, 7.943], [-4.725, 2.735, 7.964], [-4.724, -2.734, 7.964], [-7.852, 2.726, 7.964], [-3.146, 0.001, 7.977], [-3.136, 5.471, 9.839], [-1.597, 2.725, 9.84], [-6.28, -0.017, 9.839], [-4.736, 2.766, 9.869], [-4.745, -2.756, 9.869], [-7.822, 2.721, 9.87], [-3.146, 0.002, 9.907], [-1.574, 4.543, 10.433], [-1.515, -0.902, 10.53], [-3.179, 1.867, 10.53], [-4.746, -0.958, 10.53], [-4.718, 4.598, 10.534], [-6.244, 1.789, 10.535], [-6.341, -3.656, 10.536], [-5.225, -1.684, 12.337], [-3.575, 2.642, 12.34], [-2.225, 7.221, 12.34], [-4.273, 5.39, 12.341], [-5.787, 1.006, 12.341], [-0.965, 1.783, 12.341], [-1.578, 4.542, 12.346], [-6.297, 3.633, 12.358], [-3.15, 0.003, 12.476], [-6.305, -0.556, 13.364], [-2.662, 5.722, 13.365], [-2.057, 3.013, 13.364], [-4.729, 3.897, 13.382], [-5.735, -3.314, 13.382], [-6.852, 2.145, 13.384], [-3.682, -1.507, 13.408], [-4.192, 1.217, 13.408], [-1.578, 0.297, 13.409], [-3.138, 4.194, 14.334], [-6.784, -2.082, 14.333], [-7.39, 0.621, 14.335], [-4.175, -3.05, 14.354], [-5.282, 2.417, 14.356], [-6.285, -4.806, 14.358], [-4.741, -0.286, 14.365], [-2.104, -1.231, 14.368], [-2.604, 1.526, 14.366], [-3.144, 4.221, 16.344], [-7.362, 0.609, 16.346], [-5.26, 2.417, 16.356], [-2.618, 1.516, 16.362], [-6.808, -2.104, 16.341], [-4.727, -0.297, 16.36], [-2.102, -1.218, 16.364], [-6.292, -4.83, 16.359], [-4.187, -3.037, 16.354], [-3.154, 4.238, 18.346], [-7.349, 0.608, 18.349], [-5.249, 2.42, 18.353], [-2.628, 1.513, 18.356], [-6.825, -2.119, 18.342], [-4.723, -0.299, 18.352], [-2.103, -1.208, 18.358], [-6.298, -4.845, 18.356], [-4.199, -3.028, 18.349], [-4.2, 5.448, 19.331], [-2.105, 7.264, 19.339], [-6.298, 3.63, 19.332], [-3.678, 2.725, 19.329], [-1.583, 4.54, 19.326], [-5.777, 0.91, 19.331], [-3.153, 0.003, 19.335], [-1.057, 1.815, 19.331], [-5.251, -1.816, 19.32], [-3.678, -1.511, 20.295], [-1.577, 0.307, 20.315], [-5.771, -3.327, 20.293], [-4.724, 3.936, 20.302], [-2.63, 5.751, 20.311], [-6.82, 2.117, 20.313], [-4.202, 1.214, 20.304], [-2.104, 3.029, 20.3], [-6.3, -0.607, 20.291]]}, "structure_relaxed_in_r2scan": {"lattice_angstrom": [[-1.573, 8.172, 0.0], [-6.291, -5.448, 0.0], [-2.104, -0.007, 37.344]], "species": ["Pd", "Pd", "Pd", "Pd", "Pd", "Pd", "Pd", "Pd", "Pd", "O", "O", "O", "O", "O", "O", "O", "O", "O", "Al", "Al", "Al", "Al", "Al", "Al", "Al", "N", "N", "N", "N", "N", "N", "N", "Ga", "Ga", "Ga", "Ga", "Ga", "Ga", "Ga", "N", "N", "N", "N", "N", "N", "N", "Al", "Al", "Al", "Al", "Al", "Al", "Al", "N", "N", "N", "N", "N", "N", "N", "Ga", "Ga", "Ga", "Ga", "Ga", "Ga", "Ga", "N", "N", "N", "N", "N", "N", "N", "Al", "Al", "Al", "Al", "Al", "Al", "Al", "N", "N", "N", "N", "N", "N", "N", "Ga", "Ga", "Ga", "Ga", "Ga", "Ga", "Ga", "N", "N", "N", "N", "N", "N", "N", "Al", "Al", "Al", "Al", "Al", "Al", "Al", "N", "N", "N", "N", "N", "N", "N", "Ga", "Ga", "Ga", "Ga", "Ga", "Ga", "Ga", "N", "N", "N", "N", "N", "N", "N", "Al", "Al", "Al", "Al", "Al", "Al", "Al", "N", "N", "N", "N", "N", "N", "N", "Ga", "Ga", "Ga", "Ga", "Ga", "Ga", "Ga", "O", "O", "O", "O", "O", "O", "O", "O", "O", "Co", "Co", "Co", "Co", "Co", "Co", "Co", "Co", "Co", "O", "O", "O", "O", "O", "O", "O", "O", "O", "Pd", "Pd", "Pd", "Pd", "Pd", "Pd", "Pd", "Pd", "Pd", "O", "O", "O", "O", "O", "O", "O", "O", "O", "Co", "Co", "Co", "Co", "Co", "Co", "Co", "Co", "Co", "O", "O", "O", "O", "O", "O", "O", "O", "O"], "cartesian_positions_angstrom": [[-5.109, 4.839, -15.015], [-4.262, -0.721, -15.015], [-1.651, -1.403, -15.014], [-1.971, 1.206, -14.995], [-6.353, -2.316, -14.997], [-2.678, 3.834, -14.999], [-7.15, 3.159, -14.969], [-7.035, 0.399, -14.975], [-4.684, 1.891, -14.971], [-4.79, 4.869, -12.879], [-4.395, -1.011, -12.88], [-1.823, -1.136, -12.873], [-1.226, 6.076, -12.856], [-4.646, 1.347, -12.852], [-6.707, 3.474, -12.85], [-1.667, 1.137, -12.838], [-2.899, 3.6, -12.837], [-6.442, -2.014, -12.842], [-1.834, 7.912, -12.473], [-4.812, 3.079, -12.473], [-5.934, -0.096, -12.474], [-4.829, -2.757, -12.438], [-3.062, 5.367, -12.438], [-3.117, 0.112, -12.436], [-1.572, 2.724, -12.199], [-6.215, -0.021, -10.565], [-1.628, 8.115, -10.563], [-4.738, 2.799, -10.563], [-3.114, 5.432, -10.526], [-4.746, -2.744, -10.528], [-3.148, 0.034, -10.526], [-1.572, 2.723, -10.385], [-6.291, 1.815, -9.929], [-4.692, -0.927, -9.847], [-4.715, 4.571, -9.847], [-1.601, -0.922, -9.847], [-6.281, -3.695, -9.836], [-1.524, 4.578, -9.836], [-3.203, 1.838, -9.836], [-6.291, 1.816, -7.935], [-4.711, -0.915, -7.888], [-1.582, -0.911, -7.887], [-4.716, 4.549, -7.888], [-1.56, 4.553, -7.884], [-6.285, -3.65, -7.884], [-3.163, 1.82, -7.884], [-1.572, 2.724, -7.331], [-6.279, 0.009, -7.321], [-4.732, 2.729, -7.321], [-1.57, 8.157, -7.321], [-3.148, 0.002, -7.31], [-4.718, -2.727, -7.309], [-3.142, 5.449, -7.31], [-4.72, -2.724, -5.418], [-6.286, 0.004, -5.426], [-3.144, 0.001, -5.418], [-4.724, 2.726, -5.426], [0.001, -0.006, -5.426], [-1.573, 2.724, -5.432], [-3.144, 5.446, -5.418], [-6.294, -3.635, -4.762], [-1.569, 4.539, -4.762], [-4.717, -0.907, -4.758], [-6.291, 1.816, -4.756], [-1.572, -0.909, -4.758], [-3.147, 1.82, -4.762], [-4.719, 4.54, -4.758], [-6.291, -3.632, -2.798], [-1.573, 4.54, -2.798], [-4.718, -0.908, -2.798], [-6.291, 1.816, -2.798], [-1.573, -0.908, -2.798], [-3.145, 1.816, -2.798], [-4.718, 4.54, -2.798], [-4.718, -2.724, -2.226], [-6.291, 0.0, -2.226], [-3.145, 0.0, -2.226], [-4.718, 2.724, -2.226], [0.0, 0.0, -2.226], [-1.573, 2.724, -2.226], [-3.145, 5.448, -2.226], [-4.718, -2.724, -0.334], [-6.291, 0.0, -0.334], [-3.145, 0.0, -0.334], [-4.718, 2.724, -0.334], [0.0, 0.0, -0.334], [-1.573, 2.724, -0.334], [-3.145, 5.448, -0.334], [-6.291, -3.632, 0.334], [-1.573, 4.54, 0.334], [-4.718, -0.908, 0.334], [-6.291, 1.816, 0.334], [-1.573, -0.908, 0.334], [-3.145, 1.816, 0.334], [-4.718, 4.54, 0.334], [-6.291, -3.632, 2.3], [-1.573, 4.54, 2.3], [-4.718, -0.908, 2.3], [-6.291, 1.816, 2.3], [-1.573, -0.908, 2.3], [-3.145, 1.816, 2.3], [-4.718, 4.54, 2.3], [-4.718, -2.724, 2.872], [-6.291, 0.0, 2.872], [-3.145, 0.0, 2.872], [-4.718, 2.724, 2.872], [0.0, 0.0, 2.872], [-1.573, 2.724, 2.872], [-3.145, 5.448, 2.872], [-4.719, -2.725, 4.763], [-6.288, -0.001, 4.765], [-3.146, 0.0, 4.764], [-4.719, 2.725, 4.763], [0.001, -0.0, 4.763], [-1.576, 2.722, 4.765], [-3.146, 5.452, 4.765], [-6.292, -3.632, 5.425], [-1.573, 4.54, 5.42], [-4.714, -0.911, 5.429], [-6.29, 1.816, 5.425], [-1.572, -0.903, 5.429], [-3.15, 1.814, 5.429], [-4.719, 4.541, 5.425], [-1.573, 4.541, 7.377], [-4.719, 4.545, 7.384], [-6.288, 1.814, 7.384], [-6.295, -3.633, 7.384], [-4.711, -0.916, 7.391], [-1.57, -0.896, 7.391], [-3.157, 1.814, 7.391], [-1.582, 2.721, 7.947], [-3.145, 5.458, 7.946], [-6.284, -0.005, 7.947], [-4.725, 2.734, 7.967], [-4.724, -2.734, 7.967], [-7.853, 2.726, 7.967], [-3.146, 0.001, 7.977], [-3.136, 5.47, 9.832], [-1.597, 2.723, 9.833], [-6.278, -0.019, 9.833], [-4.736, 2.762, 9.862], [-4.743, -2.756, 9.862], [-7.824, 2.721, 9.862], [-3.146, 0.001, 9.891], [-1.574, 4.541, 10.438], [-1.522, -0.902, 10.539], [-3.177, 1.859, 10.539], [-4.741, -0.955, 10.539], [-4.718, 4.591, 10.544], [-6.249, 1.791, 10.545], [-6.335, -3.656, 10.546], [-5.226, -1.688, 12.329], [-3.574, 2.644, 12.33], [-2.221, 7.221, 12.33], [-4.271, 5.397, 12.332], [-5.78, 1.0, 12.333], [-0.971, 1.779, 12.333], [-1.577, 4.541, 12.343], [-6.295, 3.633, 12.342], [-3.15, 0.002, 12.465], [-6.301, -0.559, 13.371], [-2.66, 5.726, 13.371], [-2.06, 3.012, 13.371], [-4.729, 3.905, 13.387], [-5.74, -3.318, 13.387], [-6.843, 2.142, 13.388], [-3.684, -1.504, 13.416], [-4.187, 1.218, 13.417], [-1.578, 0.292, 13.417], [-3.139, 4.197, 14.341], [-6.788, -2.087, 14.341], [-7.386, 0.619, 14.342], [-4.184, -3.048, 14.358], [-5.274, 2.423, 14.359], [-6.282, -4.817, 14.36], [-4.742, -0.281, 14.376], [-2.109, -1.236, 14.377], [-2.598, 1.522, 14.377], [-3.144, 4.22, 16.366], [-7.364, 0.61, 16.368], [-5.261, 2.419, 16.375], [-2.617, 1.515, 16.384], [-6.809, -2.105, 16.365], [-4.731, -0.294, 16.382], [-2.105, -1.218, 16.384], [-6.292, -4.831, 16.377], [-4.189, -3.036, 16.373], [-3.152, 4.238, 18.375], [-7.348, 0.606, 18.378], [-5.247, 2.417, 18.379], [-2.624, 1.514, 18.385], [-6.826, -2.119, 18.373], [-4.722, -0.299, 18.38], [-2.101, -1.207, 18.385], [-6.298, -4.845, 18.382], [-4.198, -3.027, 18.375], [-4.198, 5.45, 19.36], [-2.102, 7.264, 19.369], [-6.294, 3.63, 19.359], [-3.676, 2.724, 19.36], [-1.582, 4.54, 19.361], [-5.775, 0.909, 19.364], [-3.15, 0.003, 19.365], [-1.054, 1.814, 19.365], [-5.25, -1.816, 19.352], [-3.68, -1.51, 20.335], [-1.574, 0.304, 20.357], [-5.766, -3.33, 20.336], [-4.722, 3.938, 20.34], [-2.631, 5.754, 20.354], [-6.818, 2.118, 20.355], [-4.2, 1.213, 20.347], [-2.104, 3.028, 20.346], [-6.3, -0.608, 20.338]]}}, {"contact_face": "(0001)", "contact_strains_percent": [-3.6, -3.6], "area_angstrom2": 25.7, "formula": "Al15Co12Ga15N27O25Pd8", "electron_barrier_eV": 1.76, "hole_barrier_eV": 2.43, "interface_energy_J_per_m2": -2.66, "rough_electron_barrier_at_the_opposite_face_eV": 3.46, "k_mesh": [6, 6, 1], "largest_force_eV_per_angstrom": 0.079, "relaxation_settled": true, "thickest_mixed_layer_angstrom": 0.0, "contact_atoms": 45, "contact_atoms_over_3.6_angstrom_from_the_semiconductors": 28, "structure_from_the_learned_potential": {"lattice_angstrom": [[0.0, 5.448, 0.0], [-4.718, -2.724, 0.0], [-0.174, 0.185, 40.954]], "species": ["O", "O", "O", "O", "Co", "Co", "Co", "Co", "O", "O", "O", "Al", "Al", "O", "O", "Al", "N", "N", "N", "Ga", "Ga", "Ga", "N", "N", "N", "Al", "Al", "Al", "N", "N", "N", "Ga", "Ga", "Ga", "N", "N", "N", "Al", "Al", "Al", "N", "N", "N", "Ga", "Ga", "Ga", "N", "N", "N", "Al", "Al", "Al", "N", "N", "N", "Ga", "Ga", "Ga", "N", "N", "N", "Al", "Al", "Al", "N", "N", "N", "Ga", "Ga", "Ga", "O", "O", "O", "O", "Co", "Co", "Co", "Co", "O", "O", "O", "O", "Pd", "Pd", "Pd", "Pd", "O", "O", "O", "O", "Co", "Co", "Co", "Co", "O", "O", "O", "O", "Pd", "Pd", "Pd", "Pd"], "cartesian_positions_angstrom": [[-4.557, -2.016, -16.57], [-2.177, 2.105, -16.552], [-4.539, 0.73, -16.518], [-2.18, -0.633, -16.5], [-3.806, -0.682, -15.64], [-1.388, 3.421, -15.599], [-3.715, 2.142, -15.556], [-1.376, 0.79, -15.547], [-3.016, 0.631, -14.498], [-0.526, 4.979, -14.464], [-3.119, 3.611, -12.804], [-3.131, 0.059, -12.589], [-0.051, 5.402, -12.574], [-1.534, 1.018, -12.586], [-0.065, 3.539, -12.576], [-1.604, 2.744, -12.201], [-3.132, -0.011, -10.588], [-4.706, 2.717, -10.586], [-1.597, 2.738, -10.375], [-4.687, -0.925, -9.874], [-3.183, 1.786, -9.845], [-1.568, -0.861, -9.841], [-4.706, -0.916, -7.901], [-3.159, 1.806, -7.884], [-1.571, -0.892, -7.883], [-1.571, 2.723, -7.349], [0.001, 0.003, -7.308], [-3.148, -0.003, -7.308], [-3.148, -0.001, -5.416], [-0.001, 0.001, -5.415], [-1.574, 2.723, -5.44], [-4.723, -0.906, -4.762], [-1.574, 4.536, -4.764], [-3.143, 1.818, -4.764], [-4.718, -0.908, -2.798], [-1.573, 4.54, -2.798], [-3.145, 1.816, -2.798], [-3.145, 0.0, -2.226], [0.0, 0.0, -2.226], [-1.573, 2.724, -2.226], [-3.145, 0.0, -0.334], [0.0, 0.0, -0.334], [-1.573, 2.724, -0.334], [-4.718, -0.908, 0.334], [-1.573, 4.54, 0.334], [-3.145, 1.816, 0.334], [-4.718, -0.908, 2.3], [-1.573, 4.54, 2.3], [-3.145, 1.816, 2.3], [-3.145, 0.0, 2.872], [0.0, 0.0, 2.872], [-1.573, 2.724, 2.872], [-3.147, -0.0, 4.77], [-0.0, 0.001, 4.77], [-1.575, 2.725, 4.77], [-4.72, -0.906, 5.428], [-1.572, 4.542, 5.428], [-3.146, 1.816, 5.428], [-1.568, -0.905, 7.397], [-3.145, 1.812, 7.397], [-0.004, 1.819, 7.397], [-3.146, -0.006, 7.96], [-4.712, -2.72, 7.96], [-1.579, 2.728, 7.96], [-3.145, -0.02, 9.862], [-4.7, -2.71, 9.862], [-1.594, 2.735, 9.863], [-1.554, 4.55, 10.52], [-0.018, 1.831, 10.52], [-3.149, 1.797, 10.523], [-0.704, 2.225, 12.35], [-0.865, 4.942, 12.349], [-3.151, 1.0, 12.35], [-3.146, 3.629, 12.355], [-0.0, 3.63, 13.389], [-4.712, -1.84, 13.399], [-2.344, 2.283, 13.4], [-2.381, -0.451, 13.4], [-1.573, 0.906, 14.39], [-3.919, 2.259, 14.389], [-3.946, -0.463, 14.389], [-1.572, 3.645, 14.389], [-1.574, 0.902, 16.395], [-3.938, -0.462, 16.396], [-1.573, 3.632, 16.396], [-3.928, 2.261, 16.396], [-1.578, 0.9, 18.394], [-3.935, -0.461, 18.395], [-1.577, 3.625, 18.395], [-3.937, 2.262, 18.395], [-0.791, 2.263, 19.393], [-3.151, 0.899, 19.397], [-0.793, 4.985, 19.396], [-3.15, 3.625, 19.394], [-4.723, 0.9, 20.4], [-2.364, 2.262, 20.389], [-4.722, -1.824, 20.385], [-2.364, -0.461, 20.404], [-2.362, -0.459, 22.411], [-4.724, -1.828, 22.372], [-2.358, 2.271, 22.382], [-4.72, 0.901, 22.403]]}, "structure_relaxed_in_r2scan": {"lattice_angstrom": [[0.0, 5.448, 0.0], [-4.718, -2.724, 0.0], [-0.169, 0.194, 40.967]], "species": ["O", "O", "O", "O", "Co", "Co", "Co", "Co", "O", "O", "O", "Al", "Al", "O", "O", "Al", "N", "N", "N", "Ga", "Ga", "Ga", "N", "N", "N", "Al", "Al", "Al", "N", "N", "N", "Ga", "Ga", "Ga", "N", "N", "N", "Al", "Al", "Al", "N", "N", "N", "Ga", "Ga", "Ga", "N", "N", "N", "Al", "Al", "Al", "N", "N", "N", "Ga", "Ga", "Ga", "N", "N", "N", "Al", "Al", "Al", "N", "N", "N", "Ga", "Ga", "Ga", "O", "O", "O", "O", "Co", "Co", "Co", "Co", "O", "O", "O", "O", "Pd", "Pd", "Pd", "Pd", "O", "O", "O", "O", "Co", "Co", "Co", "Co", "O", "O", "O", "O", "Pd", "Pd", "Pd", "Pd"], "cartesian_positions_angstrom": [[-4.548, -2.005, -16.547], [-2.181, 2.099, -16.526], [-4.553, 0.723, -16.53], [-2.18, -0.65, -16.509], [-3.803, -0.664, -15.63], [-1.387, 3.41, -15.587], [-3.728, 2.128, -15.531], [-1.373, 0.787, -15.529], [-3.01, 0.642, -14.499], [-0.528, 4.981, -14.458], [-3.114, 3.614, -12.806], [-3.128, 0.059, -12.569], [-0.046, 5.404, -12.556], [-1.533, 1.007, -12.576], [-0.056, 3.543, -12.572], [-1.594, 2.74, -12.217], [-3.13, -0.012, -10.577], [-4.702, 2.718, -10.575], [-1.592, 2.736, -10.384], [-4.686, -0.925, -9.873], [-3.177, 1.786, -9.845], [-1.564, -0.865, -9.843], [-4.705, -0.915, -7.894], [-3.157, 1.806, -7.879], [-1.569, -0.893, -7.877], [-1.57, 2.722, -7.348], [0.002, 0.002, -7.31], [-3.146, -0.002, -7.31], [-3.145, -0.002, -5.412], [0.002, 0.001, -5.412], [-1.571, 2.723, -5.434], [-4.72, -0.906, -4.767], [-1.572, 4.536, -4.769], [-3.141, 1.817, -4.769], [-4.718, -0.908, -2.798], [-1.573, 4.54, -2.798], [-3.145, 1.816, -2.798], [-3.145, 0.0, -2.226], [0.0, 0.0, -2.226], [-1.573, 2.724, -2.226], [-3.145, 0.0, -0.334], [0.0, 0.0, -0.334], [-1.573, 2.724, -0.334], [-4.718, -0.908, 0.334], [-1.573, 4.54, 0.334], [-3.145, 1.816, 0.334], [-4.718, -0.908, 2.3], [-1.573, 4.54, 2.3], [-3.145, 1.816, 2.3], [-3.145, 0.0, 2.872], [0.0, 0.0, 2.872], [-1.573, 2.724, 2.872], [-3.145, -0.001, 4.771], [0.001, 0.0, 4.771], [-1.574, 2.724, 4.771], [-4.719, -0.907, 5.422], [-1.572, 4.54, 5.422], [-3.146, 1.814, 5.422], [-1.569, -0.906, 7.391], [-3.146, 1.811, 7.39], [-0.004, 1.818, 7.39], [-3.145, -0.008, 7.953], [-4.712, -2.72, 7.953], [-1.579, 2.727, 7.953], [-3.144, -0.022, 9.853], [-4.701, -2.712, 9.853], [-1.593, 2.733, 9.853], [-1.556, 4.546, 10.514], [-0.015, 1.827, 10.515], [-3.149, 1.798, 10.515], [-0.71, 2.227, 12.348], [-0.861, 4.945, 12.348], [-3.15, 0.993, 12.348], [-3.146, 3.63, 12.349], [-0.001, 3.63, 13.396], [-4.713, -1.833, 13.405], [-2.35, 2.281, 13.405], [-2.376, -0.454, 13.405], [-1.574, 0.906, 14.393], [-3.926, 2.262, 14.394], [-3.941, -0.459, 14.394], [-1.572, 3.639, 14.394], [-1.575, 0.903, 16.405], [-3.939, -0.461, 16.407], [-1.575, 3.632, 16.407], [-3.93, 2.262, 16.407], [-1.577, 0.9, 18.41], [-3.936, -0.462, 18.41], [-1.578, 3.624, 18.41], [-3.936, 2.262, 18.41], [-0.791, 2.262, 19.413], [-3.149, 0.9, 19.414], [-0.791, 4.986, 19.414], [-3.15, 3.624, 19.414], [-4.722, 0.9, 20.416], [-2.363, 2.261, 20.418], [-4.723, -1.824, 20.414], [-2.364, -0.461, 20.422], [-2.36, -0.458, 22.443], [-4.722, -1.824, 22.424], [-2.359, 2.274, 22.433], [-4.721, 0.902, 22.43]]}}], "notes_on_the_results": {"notes": ["a negative interface energy may mean that the two crystals gain by reacting, or may come from where a free chemical potential was put in its range. The barrier is that of the arrangements found, and another search could give a different one", "the search could add or remove atoms at the chemical potentials given, as if from a reservoir, and the interface energy includes what that gained; had the two crystals been their only source, with pure elements left over or the alloy's proportions shifted, the same cells would give −0.07 J/m², or less if those elements reacted in turn"]}, "run_times": ["structure search with the learned potential PET-MAD, 3 runs (102 to 214 atoms): 670 to 1,327 s each on 16 vCPUs (AMD EPYC).", "r²SCAN relaxation in our DFT code, 3 runs (102 to 214 atoms): 177 to 377 s each on 16 vCPUs (AMD EPYC, Intel Xeon).", "r²SCAN single point in our DFT code (214 atoms): 3,484 s on 16 vCPUs (Intel Xeon).", "r²SCAN single point in our DFT code, 2 runs (102 to 214 atoms): 140 to 305 s each on 16 vCPUs (AMD EPYC)."]}